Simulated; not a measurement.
{"formula": "Ni2Co(PO4)2", "space_group": "P2_1", "property": "electric field gradients and quadrupole couplings", "method": {"name": "r²SCAN+U (U = 2.4 eV on Ni and 2.3 eV on Co)", "program": "our DFT code", "known_error": "In our tests on 74 crystals, none a known magnet or with a U, 83 quadrupole couplings lay typically 10% from the measured ones, but small ones can be far off, and in four salts with nearly degenerate d orbitals Fe's Mössbauer splittings were mostly 1.6 to 3 times too large."}, "notes": ["The gradients are for atoms at rest. Vzz is the tensor's principal value of largest size. A coupling is the size of eQVzz/h, for the isotope's tabulated quadrupole moment Q (Stone, IAEA, INDC(NDS)-0833, 2021). A site's number counts its element's sites in the structure's order.", "The gradients are those of the magnetic state, whose order, uneven filling of the orbitals or slight distortion can give a site a gradient or an asymmetry that the structure's symmetry forbids. Where it makes a site's atoms differ, the largest is given. An NQR line leaves out the hyperfine field of that order, which would split it.", "The remaining notes are on the crystal's structure and ground state.", "In our tests on oxides, the gap in r²SCAN with a U missed measured ones by 0.5 eV on average, and was about as often too wide as too narrow.", "r²SCAN+U can choose the wrong magnetic order, or give one to a crystal that really has none."], "caution": "Some of these results are doubtful; see the notes after them.", "structure": {"cell": {"a": 5.884, "b": 4.713, "c": 10.19, "beta": 91.17}, "sites": [["Ni", "2a", -0.0034, 0, 0.2529], ["Ni", "2a", 0.258, 0.5131, 0.4756], ["Co", "2a", 0.2622, 0.9804, 0.9765], ["P", "2a", 0.242, 0.4236, 0.1576], ["P", "2a", 0.25, 0.0773, 0.6531], ["O", "2a", 0.0356, 0.2327, 0.5869], ["O", "2a", 0.0282, 0.2678, 0.0934], ["O", "2a", 0.2244, 0.7464, 0.1515], ["O", "2a", 0.2325, 0.7542, 0.6466], ["O", "2a", 0.2449, 0.3067, 0.2987], ["O", "2a", 0.2476, 0.1913, 0.7945], ["O", "2a", 0.4374, 0.3105, 0.0747], ["O", "2a", 0.4475, 0.1977, 0.5745]], "relaxed_in": "r²SCAN+U (U = 2.4 eV on Ni and 2.3 eV on Co)", "starting_structure": "a calculated one from the Materials Project"}, "values": {"sites": {"Ni1": {"Vzz_1e21_V_per_m2": -0.45, "asymmetry": 0.23, "isotope": "61Ni", "quadrupole_coupling_size_MHz": 1.76, "highest_NQR_line_MHz": 0.89}, "Ni2": {"Vzz_1e21_V_per_m2": -1.02, "asymmetry": 0.12, "isotope": "61Ni", "quadrupole_coupling_size_MHz": 4.0, "highest_NQR_line_MHz": 2.01}, "Co": {"Vzz_1e21_V_per_m2": -9.35, "asymmetry": 0.29, "Vzz_axis": "at 56° to its shortest bond (to O)", "isotope": "59Co", "quadrupole_coupling_size_MHz": 95.0, "highest_NQR_line_MHz": 20.2}, "P1": {"Vzz_1e21_V_per_m2": 2.57, "asymmetry": 0.06}, "P2": {"Vzz_1e21_V_per_m2": 2.84, "asymmetry": 0.09}, "O1": {"Vzz_1e21_V_per_m2": 7.29, "asymmetry": 0.24, "isotope": "17O", "quadrupole_coupling_size_MHz": 4.52, "highest_NQR_line_MHz": 1.34}, "O2": {"Vzz_1e21_V_per_m2": 7.51, "asymmetry": 0.41, "isotope": "17O", "quadrupole_coupling_size_MHz": 4.65, "highest_NQR_line_MHz": 1.35}, "O3": {"Vzz_1e21_V_per_m2": 8.94, "asymmetry": 0.56, "isotope": "17O", "quadrupole_coupling_size_MHz": 5.54, "highest_NQR_line_MHz": 1.58}, "O4": {"Vzz_1e21_V_per_m2": 9.12, "asymmetry": 0.58, "isotope": "17O", "quadrupole_coupling_size_MHz": 5.65, "highest_NQR_line_MHz": 1.6}, "O5": {"Vzz_1e21_V_per_m2": 8.7, "asymmetry": 0.78, "isotope": "17O", "quadrupole_coupling_size_MHz": 5.39, "highest_NQR_line_MHz": 1.48}, "O6": {"Vzz_1e21_V_per_m2": 8.42, "asymmetry": 0.84, "isotope": "17O", "quadrupole_coupling_size_MHz": 5.21, "highest_NQR_line_MHz": 1.42}, "O7": {"Vzz_1e21_V_per_m2": 8.54, "asymmetry": 0.64, "isotope": "17O", "quadrupole_coupling_size_MHz": 5.29, "highest_NQR_line_MHz": 1.49}, "O8": {"Vzz_1e21_V_per_m2": 8.58, "asymmetry": 0.9, "isotope": "17O", "quadrupole_coupling_size_MHz": 5.31, "highest_NQR_line_MHz": 1.43}}}, "ground_state": {"method": "r²SCAN+U", "program": "our DFT code", "energy_above_hull_meV_per_atom": 2, "magnetic_order": "antiferromagnetic"}, "notes_on_the_results": {"notes": ["By Löwdin's projections, Co's d orbitals hold 7.21 electrons, and dxy + dx²−y² − (dxz + dyz)/2 − dz² is −0.31, with z along the axis of Vzz. These counts move charge from anions to cations, so they compare only between sites with like neighbours, and to about 0.03 electron. A positive imbalance makes Vzz more positive, but uneven p orbitals, which aren't counted, often outweigh it.", "The gradient at Ni1 and Ni2 is less sure than the known error says. In our repeats of gradients over 0.3 × 10²¹ V/m² that passed our other checks, our DFT code's and VASP's sizes differed by over a quarter at 17 of 48 sites of Ni and 12 of 44 of Ir, against 4% of all others.", "Where the asymmetry is near 1, Vzz's sign and axis say little.", "The remaining notes are on the crystal's structure and ground state.", "The electrons with a U may settle in several states, and this is the lowest that a search found in this cell."]}, "run_times": {"this_property": ["Our DFT code, r²SCAN+U single point with electric field gradients (26 atoms, 128 k-points, spin-polarised): 2.0 min on 16 vCPUs (AMD EPYC).", "Our DFT code, r²SCAN+U single point (26 atoms, 128 k-points, spin-polarised): 3.2 min on 16 vCPUs (AMD EPYC).", "Together these used 84 vCPU-minutes."]}}